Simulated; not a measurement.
{"formula": "KBr", "space_group": "Fm-3m", "property": "the band gap in LAK, TASK, mTASK or HLE17, semilocal stand-ins for a hybrid", "method": {"name": "a meta-GGA made for gaps, starting from the crystal as relaxed in r²SCAN+rVV10", "program": "VASP 6.6.1", "settings": {"functional": "mTASK"}, "run_in": "mTASK", "in_general": "Each meta-GGA is self-consistent on the ground state's structure and magnetic order, without spin–orbit coupling. In our tests against measured gaps, mean errors for s–p semiconductors and wide-gap insulators were: TASK +0.1 and −0.5 eV, mTASK +0.4 and +0.5, LAK −0.2 and −2.4, HLE17 −0.3 and −1.7, and r²SCAN −0.6 and −2.5. All were low for oxides with empty d shells, and TASK averaged −0.7 in oxides and fluorides. VASP gives the levels, and our own scripts find the band edges. Any check in GPAW calls Libxc through a wrapper of our own for LAK and HLE17, and makes some of its PAW files afresh."}, "structure": {"cell": {"a": 6.54}, "sites": [["K", "4a", 0, 0, 0], ["Br", "4b", 0.5, 0.5, 0.5]], "relaxed_in": "r²SCAN+rVV10", "starting_structure": "a measured one from the Crystallography Open Database"}, "values": {"band_gap_in_mTASK_in_eV": 9.15, "excess_of_the_least_direct_gap_over_the_band_gap_in_mTASK_in_eV": 0}, "notes_on_the_results": {"notes": ["Band gap in mTASK, by VASP, on the structure that r²SCAN+rVV10 gave: 9.15 eV, direct, at Γ.", "Band gap in r²SCAN+rVV10 itself, by our DFT code in the ground state: 5.05 eV, direct, at Γ."]}, "run_times": {"this_calculation": ["VASP, mTASK ground state and band-edge search (2 atoms, 5×5×5 k-mesh): 32 s on 16 vCPUs (Intel Xeon)."]}}